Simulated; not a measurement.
{"formula": "Ba5Sr2Ca5", "space_group": "C2/m", "property": "orbital make-up of the electronic states", "method": {"name": "r²SCAN, with Löwdin's projections of the states", "program": "our DFT code", "known_error": "In our tests on 61 crystals, our DFT code and VASP agreed within 0.05 eV on a centre and 1 point on a share nine times in ten, but another choice of orbitals often changes a share by 10 to 60% of itself, and typically moves a centre by 0.1 eV, or by 0.3 for an early metal's d and 0.7 for a metal's p."}, "notes": ["Our DFT code projects the states on free atoms' orbitals, made orthogonal by Löwdin's method, and our own script averages over energy, so counts and shares are approximate.", "A shell's centre is the mean energy of the middle 80% of its filled states, over all its element's atoms, and its marks are the means around their 10% and 90% points. Its count includes its share of the bonds, so a formally empty shell has one too.", "Energies are from the Fermi level, and states are counted down to −17 eV. A shell may have gaps between its marks, so its centre is a mean and needn't be a level. Weight in a distant band can pull a mark far out, and the centre too.", "Densities of states are of both spins, and are converged to about 5%, except beside narrow peaks and in dips. Those at the Fermi level are averaged over about 0.1 eV, so beside a steep edge they take in its tail.", "The rest of the states lies in shells that aren't named, such as most elements' outer s, or in no orbital, as between the atoms. Most metals' empty p shells aren't projected on, so their neighbours' counts and shares take in part of that weight.", "The empty d shells of Ba, Sr and Ca are projected on for the shares, and not for the counts.", "The d shells of Ba, Sr and Ca are wide enough to take in part of the neighbours' states, so their weight at the Fermi level can be too high.", "These states are calculated without spin–orbit coupling, which would split Ba 5p."], "caution": "The crystal's structure or ground state is in some doubt; see the notes after the results.", "values": {"filled_shells": {"Ba 5p": {"electrons_per_atom": 6.0, "centre_eV": -14.6, "lower_mark_eV": -14.8, "upper_mark_eV": -14.4}}, "states_at_the_fermi_level_per_eV_per_atom": 0.93, "mean_states_per_eV_per_atom_in_ranges_from_the_fermi_level": {"−1.5 to 0 eV": 0.91, "−0.3 to 0 eV": 1.03, "0 to 0.3 eV": 1.19, "0 to 1.5 eV": 1.77}, "shares_at_the_fermi_level_percent": {"Ba 5d": 44, "Ca 3d": 21, "Sr 4d": 13, "the rest": 23}, "states_at_the_fermi_level_per_eV_per_atom_of_its_element": {"Ba 5d": 0.98, "Sr 4d": 0.71, "Ca 3d": 0.47}}, "structure": {"cell": {"a": 14.576, "b": 6.674, "c": 14.161, "beta": 109.93}, "sites": [["Ba", "2a", 0, 0, 0], ["Ba", "4i", 0.0904, 0, 0.7536], ["Ba", "4i", 0.1691, 0, 0.4977], ["Sr", "4i", 0.4158, 0, 0.7603], ["Ca", "2d", 0, 0.5, 0.5], ["Ca", "4i", 0.2556, 0, 0.2509], ["Ca", "4i", 0.3263, 0, 0.0065]], "relaxed_in": "r²SCAN", "starting_structure": "a calculated one from the Alexandria database"}, "ground_state": {"method": "r²SCAN", "program": "our DFT code", "energy_above_hull_meV_per_atom": 36, "magnetic_order": "antiferromagnetic", "kind_of_order_is_decided_in_this_method": false}, "notes_on_the_results": {"notes": ["Within 1.5 eV of the Fermi level the density of states, per eV and atom and averaged over about 0.1 eV, is highest (2.30) at +1.20 eV. Within 1.5 eV of the Fermi level it is lowest (0.69) at the lower end of that range.", "The remaining notes are on the crystal's structure and ground state.", "The magnetic order is undecided, since the lowest states are too close to rank with confidence. Only some starts reach its moments, and DFT often gives such a metal moments that the real one lacks, so this one's may not be real."]}, "run_times": {"this_property": ["Our DFT code, r²SCAN single point with density of states, 6 runs (24 atoms, 500-point k-mesh for the density of states, spin-polarised): from 27 min to 97 min (both of those: 324 k-points) on 32 vCPUs, summing to 5.0 h.", "Our DFT code, r²SCAN single point with density of states, with its SCF unconverged, 2 runs (24 atoms, 324 k-points, 500-point k-mesh for the density of states, spin-polarised): 25 to 27 min each on 32 vCPUs (AMD EPYC).", "Together these used 187 vCPU-hours.", "Of these, the runs added for the analysis of the shells (methods run: r²SCAN) used 100 vCPU-hours.", "Of these, the runs added for the analysis of the Fermi level (methods run: r²SCAN) used 87 vCPU-hours.", "A calculation may also rest on runs that weren't added for it."]}}